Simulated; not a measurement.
{"formula": "Ca2MnAlO5", "space_group": "Ima2", "property": "surface energy and work function", "of": {"face": "(1 0 0)", "terminations": ["O, with Mn at 0.19 Å beneath it as cut", "Ca, with O at 0.54 Å beneath it as cut"]}, "method": {"name": "r²SCAN on a slab", "program": "dft", "known_error": "In our r²SCAN tests on four faces of Fe and Ni, work functions were 0.25 to 1.0 eV too low, and Fe's mean surface energy matched measurement; other magnets' are untested."}, "notes": ["The slab was started in the crystal's magnetic order, and no other was tried at the face.", "The surface stress is rough: in our test on one face of a metal, it went from 0.8 to 1.9 N/m with the mesh and the thickness.", "The moments are sizes, for each element's outermost atoms, however deep those lie. Each is within a sphere whose radius is about 0.4 of its atom's shortest bond, so a change in that bond at the face changes the value by that alone.", "The cut breaks 27.4 Ca–O (2.47 to 2.57 Å) and 6.8 Mn–O (2.20 Å) bonds per nm², for the two new faces together.", "The slab's two sides differ, so its energy and stress are their means, and any pair of numbers is in the order of the terminations.", "The slab's atoms weren't shaken in DFT, so any distortion that orders the orbitals at the face may have been missed. In our tests with a U on six faces whose ions have a choice of orbitals, shaking lowered two surface energies, by 12 and 23%.", "The slab is bare and stoichiometric. A learned potential (PET-OMat) chose its cut and starting positions, from which r²SCAN relaxed it, with its middle held. A reconstruction may have been missed, and no other thickness was tried.", "The remaining notes are on the crystal's structure and ground state.", "Without a U, r²SCAN can turn an insulating oxide or halide with moments into a metal.", "r²SCAN can give a metal moments that are too large, or that the real one lacks, and can choose the wrong order."], "caution": "Some of these results are doubtful; see the notes after them.", "values": {"mean_surface_energy_J_per_m2": 1.73, "work_function_eV": [5.85, 2.96], "mean_tensile_surface_stress_averaged_over_directions_N_per_m": 1.5, "outer_atoms_move_out_from_slab_middle_A": [{"O": -0.2}, {"Ca": -0.08}], "moment_within_spheres_of_topmost_atoms_μB": [{"Mn": 2.97}, {"Mn": 3.35}], "their_moment_within_spheres_in_the_crystal_μB": [{"Mn": 3.28}, {"Mn": 3.28}]}, "structure": {"cell": {"a": 14.661, "b": 5.543, "c": 5.276}, "sites": [["Ca", "8c", 0.1104, 0.0294, 0], ["Mn", "4a", 0, 0, 0.4904], ["Al", "4b", 0.25, 0.5738, 0.0318], ["O", "4b", 0.25, 0.6437, 0.3655], ["O", "8c", 0.0131, 0.7465, 0.2419], ["O", "8c", 0.1474, 0.0698, 0.4619]], "relaxed_in": "r²SCAN", "starting_structure": "a measured one from the Crystallography Open Database", "slab": {"atoms": 36, "thickness_A": 14.7, "surface_cell": {"a": 5.28, "b": 5.54, "gamma": 90.0}}}, "ground_state": {"method": "r²SCAN", "program": "dft", "energy_above_hull_meV_per_atom": 0, "magnetic_order": "ferromagnetic", "kind_of_order_is_decided_in_this_method": false}, "notes_on_the_results": {"notes": ["In r²SCAN+U (U = 1.7 eV on Mn) the crystal is a metal. Here it's relaxed and cut without the U, which our slabs keep only for closed shells, or for magnets with a clear gap. The slab's d or f electrons may still have settled in other orbitals than the crystal's, which isn't checked directly.", "Another cut of this face gives 1.91 J/m², as the mean of its two sides.", "The remaining notes are on the crystal's structure and ground state.", "The magnetic order is undecided, since the lowest states are too close to rank with confidence.", "The gap depends on the order: in r²SCAN and on the same k-points, another state, with opposed spins and no net moment, has a gap of 0.89 eV."]}, "run_times": {"this_property": ["The learned potential PET-OMat, first guess at the structure, which DFT may not use (18 atoms): 13 s on 4 vCPUs (AMD EPYC).", "The learned potential PET-OMat, screening and relaxations of candidate slabs, 4 runs (at most 96 atoms): from 98 s (1 face) to 6.1 min (12 faces) on 16 vCPUs (AMD EPYC), summing to 13 min.", "r²SCAN relaxation in a fixed cell, 6 runs (spin-polarised, cell with vacuum): from 3.0 min (36 atoms, 49 k-points, 7 steps) to 8.4 min (72 atoms, 28 k-points, 8 steps) on 16 vCPUs (AMD EPYC), summing to 30 min.", "r²SCAN single point, 12 runs (spin-polarised): from 2.6 min (18 atoms, 980 k-points) to 6.9 min (72 atoms, 55 k-points, cell with vacuum) on 16 vCPUs (AMD EPYC), summing to 57 min.", "r²SCAN single point with band energies (72 atoms, 44 k-points, bands at 18 k-points, spin-polarised, cell with vacuum): 9.1 min on 16 vCPUs (AMD EPYC).", "Together these used 29 vCPU-hours.", "These runs were for 6 cuts of its faces together."]}}